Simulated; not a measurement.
{"formula": "Ba2AlRuO6", "space_group": "Fm-3m", "property": "magnetic ordering temperature, exchange couplings and magnons", "method": {"name": "r²SCAN linear response, with a classical Monte Carlo", "program": "The DFT code and UppASD 6.0.2", "known_error": "On insulators it came within a fifth of the measured ordering temperature for 10 of 16 in our first test, but within a quarter for only 3 of 11 in a second, where it gave 0.5 to 5 times the measured one."}, "notes": ["These values belong to the calculated collinear order, which may well not be the real one, and another order would have others.", "The spins are turned slightly, with all the electrons free to relax, and the energy is mapped on E = −Σ J e·e over pairs of unit vectors, so a positive J favours parallel spins.", "The response is on a k-mesh of 108 points, with 212 empty bands and a smearing of 0.05 eV.", "The model leaves out anisotropy, which can hold a collinear order against a small gain.", "The Curie–Weiss temperature is much rougher than an ordering temperature, and can have the wrong sign where couplings compete.", "A coupling's neighbours are the number of such pairs that an atom of its first site has, on average.", "With the same couplings, quantum spins S would have mean-field and Curie–Weiss temperatures (S + 1)/S times as large as these classical ones.", "The remaining notes are on the crystal's structure and ground state.", "r²SCAN can choose the wrong magnetic order, or give one to a crystal that really has none."], "caution": "Some of these results are doubtful; see the notes after them.", "structure": {"cell": {"a": 7.894}, "sites": [["Ba", "8c", 0.25, 0.25, 0.25], ["Al", "4a", 0, 0, 0], ["Ru", "4b", 0.5, 0.5, 0.5], ["O", "24e", 0.2485, 0, 0]], "relaxed_in": "r²SCAN", "starting_structure": "a calculated one from the Alexandria database"}, "values": {"neel_temperature_K": null, "mean_field_temperature_K": null, "curie_weiss_temperature_K": -302, "model_keeps_the_order": false, "magnon_bandwidth_meV": null, "mean_spins_with_what_they_induce_μB": {"Ru": 2.88}, "chief_couplings": [{"pair": "Ru–Ru", "distance_Å": 5.58, "neighbours": 4, "spins": "parallel", "J_meV": -8.8}, {"pair": "Ru–Ru", "distance_Å": 5.58, "neighbours": 8, "spins": "opposed", "J_meV": -5.9}, {"pair": "Ru–Ru", "distance_Å": 7.89, "neighbours": 6, "spins": "parallel", "J_meV": 0.8}, {"pair": "Ru–Ru", "distance_Å": 9.67, "neighbours": 24, "spins": "67% opposed", "J_meV": -0.03}]}, "ground_state": {"method": "r²SCAN", "program": "dft", "energy_above_hull_meV_per_atom": 28, "magnetic_order": "antiferromagnetic"}, "notes_on_the_results": {"notes": ["In this calculation it is an insulator. The moment on O (0.14 μB) counts as induced, and not as a spin.", "All of one atom's couplings add up to: Ru +17.0 meV. In such a sum each counts as positive where it favours this order. The model fades them out between 7 and 14 Å, and each sum is of the faded ones, though the chief couplings are given whole. Pairs that the crystal's symmetry relates have different couplings in this order, which no Heisenberg model on a rigid lattice would give. The couplings are therefore averaged, and then add up to: Ru +32.2 meV. In the model, parallel spins lie 55 meV per spin above this order, with the structure held.", "This order isn't quite stable in the model, but cooling it in UppASD finds nothing that is lower by a thousandth of its energy. That is for the averaged couplings. With those that were calculated, a small turn lowers this order's energy markedly, so a canted state or another order may lie lower.", "In a classical Monte Carlo (UppASD) it orders at 58 K, against 125 K in mean field. Couplings that oppose this order cancel 46% of those that favour it. The Monte Carlo's figure is sensitive to errors in that share.", "Magnons, by UppASD's linear spin-wave theory without anisotropy: their band is 40 meV wide, and long waves travel at 24 km/s in the fastest direction. The long waves' speed in the slowest direction couldn't be settled.", "Since the couplings that were calculated leave this order far from stable, neither its ordering temperatures nor its magnons count as values.", "The remaining notes are on the crystal's structure and ground state.", "The crystal lies 28 meV per atom above another structure of this formula, one from our own calculations in space group P-3m1.", "Without a U, the gap in r²SCAN of a compound with moments on an open d shell can be several times too narrow.", "The ground state leaves out spin–orbit coupling, which is strong on Ru, and can change or remove the moments, and with them the order and any gap."]}, "run_times": {"this_property": ["r²SCAN single point (20 atoms, 64 k-points, spin-polarised, light settings): 15 s on 4 vCPUs (AMD EPYC).", "r²SCAN single point with exchange couplings (20 atoms, 108 k-points, spin-polarised): 2.4 min on 16 vCPUs (AMD EPYC).", "UppASD, classical Heisenberg Monte Carlo temperature scan with the model's ground state and spin waves (2 spins and 86 couplings per cell, supercells of some thousands of spins): 27 s on 16 vCPUs (AMD EPYC).", "Together these used 46 vCPU-minutes."]}}